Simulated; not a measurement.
{"formula": "C12H18N2O4", "space_group": "P-1", "property": "electric field gradients and quadrupole couplings", "method": {"name": "r²SCAN+rVV10", "program": "dft", "known_error": "In our tests on 74 crystals, 83 quadrupole couplings of various elements lay typically 10% from the measured ones, and within 25% four times in five, though small ones can be far off."}, "notes": ["The gradients are for atoms at rest. Vzz is the tensor's principal value of largest size. A coupling is the size of eQVzz/h, for the isotope's tabulated quadrupole moment Q (Stone, IAEA, INDC(NDS)-0833, 2021). A site's number counts its element's sites in the structure's order.", "Our tests had no ²H, and no ¹⁴N in a molecule. Where water or a CH₃, NH₃ or NH₄ group turns, a measured coupling is an average, and can be far smaller.", "The remaining notes are on the crystal's structure and ground state.", "In a crystal of molecules, the gap in r²SCAN+rVV10 was typically 35 to 45% narrower than by G₀W₀ in our tests."], "caution": "The crystal's structure or ground state is in some doubt; see the notes after the results.", "structure": {"cell": {"a": 8.239, "b": 8.624, "c": 9.117, "alpha": 84.65, "beta": 67.22, "gamma": 79.72}, "sites": [["C", "2i", 0.0348, 0.1844, 0.3157], ["C", "2i", 0.1135, 0.266, 0.6473], ["C", "2i", 0.1469, 0.7577, 0.573], ["C", "2i", 0.1632, 0.2763, 0.261], ["C", "2i", 0.1728, 0.115, 0.8647], ["C", "2i", 0.1791, 0.3972, 0.8397], ["C", "2i", 0.3144, 0.2366, 0.5449], ["C", "2i", 0.3406, 0.2231, 0.1513], ["C", "2i", 0.3415, 0.7416, 0.9995], ["C", "2i", 0.3738, 0.0892, 0.7626], ["C", "2i", 0.3786, 0.3678, 0.7329], ["C", "2i", 0.4701, 0.3131, 0.1063], ["H", "2i", 0.0452, 0.1724, 0.6381], ["H", "2i", 0.0486, 0.3785, 0.6169], ["H", "2i", 0.0645, 0.0634, 0.2777], ["H", "2i", 0.1056, 0.0248, 0.8466], ["H", "2i", 0.1332, 0.3965, 0.3024], ["H", "2i", 0.1121, 0.5086, 0.8095], ["H", "2i", 0.0517, 0.7061, 0.1058], ["H", "2i", 0.1464, 0.1181, 0.991], ["H", "2i", 0.1579, 0.3957, 0.9651], ["H", "2i", 0.3481, 0.1284, 0.4795], ["H", "2i", 0.3524, 0.3347, 0.4608], ["H", "2i", 0.3844, 0.8194, 0.4594], ["H", "2i", 0.3691, 0.1044, 0.107], ["H", "2i", 0.4108, 0.9801, 0.6981], ["H", "2i", 0.4143, 0.4641, 0.646], ["H", "2i", 0.453, 0.0837, 0.8354], ["H", "2i", 0.4412, 0.4307, 0.1525], ["H", "2i", 0.4611, 0.3547, 0.8035], ["O", "2i", 0.1946, 0.6245, 0.5194], ["O", "2i", 0.2317, 0.6545, -0.0026], ["O", "2i", 0.2535, 0.8651, 0.538], ["O", "2i", 0.3016, 0.8625, 0.079], ["N", "2i", 0.0922, 0.2692, 0.8164], ["N", "2i", 0.4195, 0.221, 0.6461]], "relaxed_in": "r²SCAN+rVV10", "starting_structure": "a measured one from the Crystallography Open Database"}, "values": {"sites": {"C1": {"Vzz_1e21_V_per_m2": 2.55, "asymmetry": 0.56}, "C2": {"Vzz_1e21_V_per_m2": 3.3, "asymmetry": 0.38}, "C3": {"Vzz_1e21_V_per_m2": 3.49, "asymmetry": 0.79}, "C4": {"Vzz_1e21_V_per_m2": 3.93, "asymmetry": 0.29}, "C5": {"Vzz_1e21_V_per_m2": 3.25, "asymmetry": 0.34}, "C6": {"Vzz_1e21_V_per_m2": 3.39, "asymmetry": 0.33}, "C7": {"Vzz_1e21_V_per_m2": 2.51, "asymmetry": 0.62}, "C8": {"Vzz_1e21_V_per_m2": 3.58, "asymmetry": 0.39}, "C9": {"Vzz_1e21_V_per_m2": 3.56, "asymmetry": 0.28}, "C10": {"Vzz_1e21_V_per_m2": 2.61, "asymmetry": 0.66}, "C11": {"Vzz_1e21_V_per_m2": 2.59, "asymmetry": 0.64}, "C12": {"Vzz_1e21_V_per_m2": 3.29, "asymmetry": 0.39}, "H1": {"Vzz_1e21_V_per_m2": 2.73, "asymmetry": 0.07, "isotope": "2H", "quadrupole_coupling_size_MHz": 0.189, "highest_NQR_line_MHz": 0.145}, "H2": {"Vzz_1e21_V_per_m2": 2.7, "asymmetry": 0.08, "isotope": "2H", "quadrupole_coupling_size_MHz": 0.187, "highest_NQR_line_MHz": 0.144}, "H3": {"Vzz_1e21_V_per_m2": 2.78, "asymmetry": 0.06, "isotope": "2H", "quadrupole_coupling_size_MHz": 0.192, "highest_NQR_line_MHz": 0.147}, "H4": {"Vzz_1e21_V_per_m2": 2.73, "asymmetry": 0.06, "isotope": "2H", "quadrupole_coupling_size_MHz": 0.189, "highest_NQR_line_MHz": 0.144}, "H5": {"Vzz_1e21_V_per_m2": 2.77, "asymmetry": 0.02, "isotope": "2H", "quadrupole_coupling_size_MHz": 0.192, "highest_NQR_line_MHz": 0.145}, "H6": {"Vzz_1e21_V_per_m2": 2.75, "asymmetry": 0.06, "isotope": "2H", "quadrupole_coupling_size_MHz": 0.19, "highest_NQR_line_MHz": 0.145}, "H7": {"Vzz_1e21_V_per_m2": 0.81, "asymmetry": 0.01, "isotope": "2H", "quadrupole_coupling_size_MHz": 0.056, "highest_NQR_line_MHz": 0.042}, "H8": {"Vzz_1e21_V_per_m2": 2.74, "asymmetry": 0.03, "isotope": "2H", "quadrupole_coupling_size_MHz": 0.189, "highest_NQR_line_MHz": 0.143}, "H9": {"Vzz_1e21_V_per_m2": 2.75, "asymmetry": 0.04, "isotope": "2H", "quadrupole_coupling_size_MHz": 0.19, "highest_NQR_line_MHz": 0.144}, "H10": {"Vzz_1e21_V_per_m2": 2.74, "asymmetry": 0.06, "isotope": "2H", "quadrupole_coupling_size_MHz": 0.189, "highest_NQR_line_MHz": 0.145}, "H11": {"Vzz_1e21_V_per_m2": 2.7, "asymmetry": 0.07, "isotope": "2H", "quadrupole_coupling_size_MHz": 0.187, "highest_NQR_line_MHz": 0.143}, "H12": {"Vzz_1e21_V_per_m2": 1.13, "asymmetry": 0.22, "isotope": "2H", "quadrupole_coupling_size_MHz": 0.078, "highest_NQR_line_MHz": 0.063}, "H13": {"Vzz_1e21_V_per_m2": 2.65, "asymmetry": 0.02, "isotope": "2H", "quadrupole_coupling_size_MHz": 0.183, "highest_NQR_line_MHz": 0.139}, "H14": {"Vzz_1e21_V_per_m2": 2.73, "asymmetry": 0.06, "isotope": "2H", "quadrupole_coupling_size_MHz": 0.189, "highest_NQR_line_MHz": 0.145}, "H15": {"Vzz_1e21_V_per_m2": 2.73, "asymmetry": 0.06, "isotope": "2H", "quadrupole_coupling_size_MHz": 0.189, "highest_NQR_line_MHz": 0.144}, "H16": {"Vzz_1e21_V_per_m2": 2.63, "asymmetry": 0.03, "isotope": "2H", "quadrupole_coupling_size_MHz": 0.182, "highest_NQR_line_MHz": 0.138}, "H17": {"Vzz_1e21_V_per_m2": 2.85, "asymmetry": 0.05, "isotope": "2H", "quadrupole_coupling_size_MHz": 0.197, "highest_NQR_line_MHz": 0.15}, "H18": {"Vzz_1e21_V_per_m2": 2.73, "asymmetry": 0.04, "isotope": "2H", "quadrupole_coupling_size_MHz": 0.189, "highest_NQR_line_MHz": 0.144}, "O1": {"Vzz_1e21_V_per_m2": -14.3, "asymmetry": 0.19, "isotope": "17O", "quadrupole_coupling_size_MHz": 8.83, "highest_NQR_line_MHz": 2.63}, "O2": {"Vzz_1e21_V_per_m2": -11.0, "asymmetry": 0.8, "isotope": "17O", "quadrupole_coupling_size_MHz": 6.79, "highest_NQR_line_MHz": 1.86}, "O3": {"Vzz_1e21_V_per_m2": 11.6, "asymmetry": 0.02, "isotope": "17O", "quadrupole_coupling_size_MHz": 7.17, "highest_NQR_line_MHz": 2.15}, "O4": {"Vzz_1e21_V_per_m2": -13.5, "asymmetry": 0.35, "isotope": "17O", "quadrupole_coupling_size_MHz": 8.36, "highest_NQR_line_MHz": 2.45}, "N1": {"Vzz_1e21_V_per_m2": -4.74, "asymmetry": 0.02, "Vzz_axis": "towards a neighbouring H", "isotope": "14N", "quadrupole_coupling_size_MHz": 2.34, "highest_NQR_line_MHz": 1.77}, "N2": {"Vzz_1e21_V_per_m2": -8.78, "asymmetry": 0.02, "Vzz_axis": "towards a neighbouring H", "isotope": "14N", "quadrupole_coupling_size_MHz": 4.34, "highest_NQR_line_MHz": 3.28}}}, "ground_state": {"method": "r²SCAN+rVV10", "program": "dft", "energy_above_hull_meV_per_atom": 182, "magnetic_order": "none"}, "notes_on_the_results": {"notes": ["By Löwdin's projections, N1's p orbital along the axis of Vzz holds 1.42 electrons, and the two across it 1.20 each on average; N2's p orbital along the axis of Vzz holds 1.57 electrons, and the two across it 1.15 each on average. These counts move charge from anions to cations, so they compare only between sites with like neighbours, and to about 0.03 electron. In our tests such counts followed large changes of a gradient, but not always those of about 10%.", "The remaining notes are on the crystal's structure and ground state.", "Its volume ends 6% smaller than in the measured structure from which it began. The calculation leaves out thermal and zero-point expansion.", "Another structure of this formula, a measured one (COD 2210806) in space group C2/c, made of separate C₆H₉O₂N molecules, lies 21 meV per atom below the crystal."]}, "run_times": {"this_property": ["r²SCAN+rVV10 single point with electric field gradients (72 atoms, 80 k-points): 15 s on 16 vCPUs (AMD EPYC).", "r²SCAN+rVV10 single point (72 atoms, 80 k-points): 63 s on 16 vCPUs (Intel Xeon).", "Together these used 21 vCPU-minutes."]}}